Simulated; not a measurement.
{"formula": "Y2ZrPt2", "space_group": "P4/mbm", "property": "relaxed structure and formation energy", "method": {"name": "r²SCAN", "program": "our DFT code", "known_error": "On alloys and other crystals with few anions or none in our tests, it missed measured formation enthalpies by 0.05 eV per atom and volumes by 1.5% on average. Its competing phases and elements may have used any of our builds. Put on one zero, their energies agreed within 0.13 meV per atom in nine of ten, but about one magnetic run in fifty ended in another state."}, "notes": ["A learned potential took the relaxation's first steps, and DFT finished it. No distortion of lower symmetry was looked for, except any that an order of spins or orbitals brings, so the crystal may be unstable against one.", "The values with spin–orbit coupling rest on a further run, with no atom moved. All the others leave it out. In our tests on six compounds, our DFT code and VASP differed by 0.01 eV per atom on average in the coupling's effect on the formation energy.", "The hull is built from a list of measured and predicted phases of these elements, in the same method. Most of those were relaxed by a learned potential and then loosely by DFT, which in a few left the potential's cell as it was.", "In our tests the cohesive energies of 22 transition metals missed by 0.4 eV per atom on average, and a compound carries its elements' errors in proportion.", "The states at the Fermi level are averaged over about 0.1 eV.", "The formation energy is relative to hcp Y (ferromagnetic in r²SCAN, unlike the real metal; the moments lower that metal by about 40 meV per Y atom), ω-Zr (lower in r²SCAN than its usual form) and fcc Pt.", "Our list of phases has no other structure of this formula, so none was compared."], "structure": {"cell": {"a": 7.07, "c": 4.535}, "sites": [["Y", "4g", 0.1696, 0.6696, 0], ["Zr", "2b", 0, 0, 0.5], ["Pt", "4h", 0.3606, 0.8606, 0.5]], "relaxed_in": "r²SCAN", "before_relaxation": {"source": "a calculated one from the Alexandria database", "space_group": "P4/mbm", "cell": {"a": 7.136, "c": 4.497}, "sites": [["Y", "4g", 0.1698, 0.6698, 0], ["Zr", "2b", 0, 0, 0.5], ["Pt", "4h", 0.3608, 0.8608, 0.5]]}}, "values": {"formation_energy_eV_per_atom": -1.024, "energy_above_hull_meV_per_atom": 99, "cohesive_energy_eV_per_atom": 6.08, "band_gap_eV": 0.0, "states_at_fermi_level_per_eV_per_atom": 0.94, "unenhanced_sommerfeld_coefficient_mJ_per_K2_per_mol_of_atoms": 2.21, "density_g_per_cm3": 9.66, "volume_Å3_per_atom": 22.67, "magnetic_order": "none", "formation_energy_with_spin_orbit_eV_per_atom": -1.013, "band_gap_with_spin_orbit_eV": 0.0, "states_at_fermi_level_with_spin_orbit_per_eV_per_atom": 0.95, "dimensions_of_bonding": 3, "is_polar": false, "nearest_neighbours_Å": {"Zr–Pt": 2.73, "Y–Pt": 2.96}, "neighbours": {"Y": "6 Pt (2 at 2.96 and 4 at 3.16 Å), 5 Y (1 at 3.39 and 4 at 3.71 Å) and 4 Zr at 3.47 Å", "Zr": "4 Pt at 2.73 Å and 8 Y at 3.47 Å [cuboctahedron]", "Pt": "2 Zr at 2.73 Å, 1 Pt at 2.79 Å and 6 Y (2 at 2.96 and 4 at 3.16 Å)"}, "lowest_mixture_of_other_formulas": [{"formula": "YZrPt", "space_group": "Pnma", "share_of_atoms": 0.6, "formation_energy_eV_per_atom": -0.971, "structure_is_by_analogy": true}, {"formula": "YPt", "space_group": "Pnma", "share_of_atoms": 0.4, "formation_energy_eV_per_atom": -1.351, "structure_is_from": "the Materials Project"}], "energy_above_that_mixture_meV_per_atom": 99}, "notes_on_the_results": {"notes": ["No lower state came from starting with parallel or opposed spins."]}, "run_times": {"relaxation_and_ground_state": ["The learned potential PET-MAD, first guess at the structure, which DFT may not use (10 atoms): 11 s on 4 vCPUs (Intel Xeon).", "Our DFT code, r²SCAN single point, 12 runs: from 8 s (10 atoms, 144 k-points, light settings) to 44 s (20 atoms, 72 k-points, spin-polarised, light settings) on 4 vCPUs, summing to 3.8 min.", "Our DFT code, r²SCAN single point, 5 runs (spin-polarised, light settings): from 9 s to 31 s (both of those: 10 atoms, 144 k-points) on 16 vCPUs, summing to 90 s.", "Our DFT code, r²SCAN relaxation (10 atoms, 160 k-points, 5 steps): 22 s on 4 vCPUs (Intel Xeon).", "Our DFT code, r²SCAN relaxation (10 atoms, 384 k-points, 5 steps): 13 s on 16 vCPUs (AMD EPYC).", "Our DFT code, r²SCAN single point with band energies (10 atoms, 192 k-points, bands at 118 k-points): 9 s on 16 vCPUs (AMD EPYC).", "Our DFT code, r²SCAN single point with density of states (10 atoms, 108 k-points, 864-point k-mesh for the density of states): 20 s on 4 vCPUs (AMD EPYC).", "Our DFT code, r²SCAN+SOC single point with density of states (10 atoms, 108 k-points, 864-point k-mesh for the density of states): 21 s on 16 vCPUs (AMD EPYC).", "Together these used 54 vCPU-minutes."]}}